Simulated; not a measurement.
{"formula": "Ca2MnGa3", "space_group": "P6_3/mmc", "property": "magnetic ground state among collinear orders", "method": {"name": "r²SCAN", "program": "dft", "known_error": "On metals of V to Ni other than oxides and halides in our tests, it told rightly whether a magnet has a net moment or is an antiferromagnet in 82 of 96, made strong magnets' net moments 14% too large on average, and gave moments to 13 of 22 that have no magnetic order. Its competing phases and elements may have used any of our builds. Put on one zero, their energies agreed within 0.13 meV per atom in nine of ten, but about one magnetic run in fifty ended in another state."}, "notes": ["The moments are spins alone, and a site's is that within a sphere whose radius is about 0.4 of its atom's shortest bond.", "Plain r²SCAN's moments in the antiferromagnetic metals that we tested were about right where the measured ones are large, but 1 to 2 μB too high where those are about 2 μB or less. Plain r²SCAN also gives moments, small or large, to many metals that have no magnetic order."], "caution": "Some of these results are doubtful; see the notes after them.", "structure": {"cell": {"a": 5.681, "c": 8.645}, "sites": [["Ca", "4f", "1/3", "2/3", 0.0584], ["Mn", "2a", 0, 0, 0], ["Ga", "6h", 0.8349, 0.6698, 0.25]], "relaxed_in": "r²SCAN", "starting_structure": "a calculated one from the Alexandria database"}, "values": {"magnetic_order": "antiferromagnetic", "kind_of_order_is_decided_in_this_method": true, "net_moment_μB_per_formula_unit": 0.0, "site_moments_μB": {"Mn": [3.78, -3.78], "Ga": [0.07, -0.07]}, "list_of_orders": [{"order": "the ground state's order (spins opposed in none of the Mn–Mn pairs at 4.34 Å and 2/3 at 5.68 Å)", "energy_meV_per_magnetic_atom": -29}, {"order": "parallel spins", "energy_meV_per_magnetic_atom": 0}, {"order": "spins opposed in all of the Mn–Mn pairs at 4.34 Å and none at 5.68 Å", "energy_meV_per_magnetic_atom": 10.3}, {"order": "spins opposed in half of the Mn–Mn pairs at 4.34 Å and 2/3 at 5.68 Å", "energy_meV_per_magnetic_atom": 15.1}]}, "ground_state": {"method": "r²SCAN", "program": "dft", "energy_above_hull_meV_per_atom": 18}, "notes_on_the_results": {"notes": ["By their coarse meshes of k-points, the list's energies can be several meV off.", "Spins are parallel out to 4.32 Å, and opposed in 2/3 of the Mn–Mn pairs at 5.68 Å and in 2/3 at 7.14 Å. The spins form alternating (100) layers, 4.9 Å apart.", "This is the lowest state found from six collinear starts. The list's distances and energies, per Mn, are from rougher runs with fewer k-points, on the structure relaxed from parallel spins. With the two compared states relaxed and with the full k-points, this state lies 25 meV per Mn below parallel spins. The list leaves out further states, from +17.6 up.", "By our own fit to the orders' energies, the couplings compete. So a non-collinear order, which this search leaves out, is likely to be lower.", "In its magnetic order, a distortion strains the crystal by up to 0.3% and shifts atoms by up to 0.03 Å, which is averaged out in the structure that is given."]}}